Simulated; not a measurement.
{"formula": "CaTaNi10", "space_group": "Pmmm", "property": "orbital make-up of the electronic states", "method": {"name": "r²SCAN, with Löwdin's projections of the states", "program": "our DFT code", "known_error": "In our tests on 61 crystals, our DFT code and VASP agreed within 0.05 eV on a centre and 1 point on a share nine times in ten, but another choice of orbitals often changes a share by 10 to 60% of itself, and typically moves a centre by 0.1 eV, or by 0.3 for an early metal's d and 0.7 for a metal's p."}, "notes": ["Our DFT code projects the states on free atoms' orbitals, made orthogonal by Löwdin's method, and our own script averages over energy, so counts and shares are approximate.", "A shell's centre is the mean energy of the middle 80% of its filled states, over all its element's atoms, and its marks are the means around their 10% and 90% points. Its count includes its share of the bonds, so a formally empty shell has one too.", "Energies are from the Fermi level, and states are counted down to −12 eV, or −17 for Ta 5d. A shell may have gaps between its marks, so its centre is a mean and needn't be a level. Weight in a distant band can pull a mark far out, and the centre too.", "Densities of states are of both spins, and are converged to about 5%, except beside narrow peaks and in dips. Those at the Fermi level are averaged over about 0.1 eV, so beside a steep edge they take in its tail.", "The rest of the states lies in shells that aren't named, such as most elements' outer s, or in no orbital, as between the atoms. Most metals' empty p shells aren't projected on, so their neighbours' counts and shares take in part of that weight.", "The empty d shell of Ca is projected on for the shares, and not for the counts.", "The d shell of Ca is wide enough to take in part of the neighbours' states, so its weight at the Fermi level can be too high.", "These states are calculated without spin–orbit coupling, which would split Ta 5d.", "The remaining notes are on the crystal's structure and ground state.", "r²SCAN can give a metal moments that are too large, or that the real one lacks, and can choose the wrong order."], "structure": {"cell": {"a": 3.91, "b": 4.726, "c": 8.2}, "sites": [["Ca", "1a", 0, 0, 0], ["Ta", "1g", 0, 0.5, 0.5], ["Ni", "1d", 0.5, 0, 0.5], ["Ni", "1f", 0.5, 0.5, 0], ["Ni", "2q", 0, 0, 0.3443], ["Ni", "2r", 0, 0.5, 0.184], ["Ni", "4v", 0.5, 0.2581, 0.2633]], "relaxed_in": "r²SCAN", "starting_structure": "a calculated one from the Alexandria database"}, "values": {"filled_shells": {"Ta 5d": {"electrons_per_atom": 3.9, "centre_eV": -3.1, "lower_mark_eV": -5.2, "upper_mark_eV": -0.7}, "Ni 3d": {"electrons_per_atom": 8.9, "centre_eV": -2.11, "lower_mark_eV": -4.0, "upper_mark_eV": -0.6}}, "states_at_the_fermi_level_per_eV_per_atom": 0.76, "mean_states_per_eV_per_atom_in_ranges_from_the_fermi_level": {"−1.5 to 0 eV": 1.97, "−0.3 to 0 eV": 0.86, "0 to 0.3 eV": 0.74, "0 to 1.5 eV": 0.7}, "shares_at_the_fermi_level_percent": {"Ni 3d": 78, "Ta 5d": 8, "Ca 3d": 2, "the rest": 12}, "states_at_the_fermi_level_per_eV_per_atom_of_its_element": {"Ca 3d": 0.17, "Ta 5d": 0.71, "Ni 3d": 0.72}}, "ground_state": {"method": "r²SCAN", "program": "our DFT code", "energy_above_hull_meV_per_atom": 103, "magnetic_order": "ferromagnetic"}, "notes_on_the_results": {"notes": ["Within 1.5 eV of the Fermi level the density of states, per eV and atom and averaged over about 0.1 eV, is highest (2.69) at −1.00 eV. Within 1.5 eV of the Fermi level it is lowest (0.57) at the upper end of that range."]}, "run_times": {"this_property": ["Our DFT code, r²SCAN single point with density of states, 2 runs (12 atoms, 360 k-points, 1,904-point k-mesh for the density of states, spin-polarised): 50 s to 1.7 min each on 16 vCPUs.", "Of these, the runs added for the analysis of the shells (methods run: r²SCAN) used 28 vCPU-minutes.", "Of these, the runs added for the analysis of the Fermi level (methods run: r²SCAN) used 13 vCPU-minutes.", "A calculation may also rest on runs that weren't added for it."]}}